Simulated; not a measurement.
{"fragment": "CH3", "formula": "CH3", "face": "CoSi₂(110)", "about": "Part of a network of reactions for the thermal atomic layer deposition of CoSi2 on itself. The slab was cut from the crystal at rev-vdW-DF2's lattice (a = 5.349 Å), and is 7.6 Å thick, with its lowest 60% of atoms held and Co and Si outermost. In rev-vdW-DF2 its surface energy is 16% above that of the lowest face that was tried, (111), at chemical potentials midway between those of the film's equilibria with its two neighbouring solids. In rev-vdW-DF2's tests of this slab with Cl, CO and an adatom, a finer k-mesh than the energies' moved an energy of adsorption by up to 0.03 eV (1.8%), a wider cell (where the site was the same) by 0.02 eV (1.3%), and more held layers by 0.03 eV (1.8%), where the percentages are of those energies' mean size.", "method": "Plane-wave PAW DFT. rev-vdW-DF2 made the structures and vibrations, from starts that learned potentials proposed, and r²SCAN+rVV10, optB88-vdW and RPBE are single points on those structures. optB88-vdW is close kin to rev-vdW-DF2, so their agreement shows little, and RPBE has no dispersion, so it binds large fragments too weakly. A star marks what is adsorbed. Each fragment is alone in its cell on a clean face, where a film that grows is crowded and rough. Energies are electronic, with no zero-point energy unless they say so. The slab is Co30Si60, with its lowest 54 atoms held, in a cell of 1.21 nm² by 22.5 Å, with a dipole correction. Its k-mesh is 2×2 shifted for structures and 3×3 shifted for energies, which are extrapolated from a Gaussian smearing of 0.2 eV. Each energy had a search for lower electronic states. rev-vdW-DF2's also tested for a magnet, and the other methods have spin only where it found one. Free molecules and solids were relaxed in rev-vdW-DF2 too, in cells and meshes of their own, and each method has one cutoff for them and the slab. Atoms count as bonded within 1.22 times the sum of their covalent radii plus 0.1 Å, and hollows of different stacking aren't told apart. Wavenumbers are with the slab held still, so by the reduced mass the stretch of a bond to one of its atoms is too low, by up to about half where that atom is much the lighter.", "search": "The learned potential PET-MAD relaxed 32 starts, which were made by docking it at random sites. It then tried 16 changes to the lowest. Another learned potential relaxed 96 more starts. DFT relaxed 2 of the proposed structures.", "known_errors": ["Against 9 binding energies of H, O and small molecules on Ru, Rh and Ir, derived from measurements, the mean absolute error was 0.33 eV (29% of the mean size) in rev-vdW-DF2, 0.49 (43%) in r²SCAN+rVV10, 0.33 (29%) in optB88-vdW and 0.29 (25%) in RPBE. In rev-vdW-DF2, all of them were too strong. RPBE's error is mostly that of NH₃ and two alkanes, which it binds too weakly or not at all. In rev-vdW-DF2, 7 differences between them of over 0.2 eV (0.61 on average) were 25% off, and 100% had the right sign. So rev-vdW-DF2 missed our pass mark (0.2 eV and 25%, with differences under 50% off and 85% right in sign). Trends between faces are barely tested. No measured case had a halogen, a precursor or a large ligand, or was on Mo or a compound.", "A random 75 early fragments were searched again, about three times as hard and from another seed. In rev-vdW-DF2 that found a state over 0.1 eV lower (3% of a mean formation energy) in 6 of them, by at most 0.8 eV. The larger ones among them had had about 50 to 65 starts on PET-MAD, where later ones have 112."], "adsorption_energy_eV": {"reaction": "CH3(g) → CH3*", "unpaired_electrons_in_the_gas": 1, "rev-vdW-DF2": -2.29, "r²SCAN+rVV10": -2.22, "optB88-vdW": -2.28, "RPBE": -1.82, "range": "0.47 eV, 22% of their mean size (0.07 eV without RPBE)", "signs": "agree"}, "formation_energy_eV": {"reaction": "CH4(g) → CH3* + 0.5 H2(g)", "rev-vdW-DF2": 0.17, "r²SCAN+rVV10": 0.12, "optB88-vdW": 0.13, "RPBE": 0.56, "range": "0.44 eV, 180% of their mean size (0.05 eV without RPBE)", "signs": "agree"}, "desorption": {"about": "Whole, by detailed balance with an ideal gas, assuming that every collision sticks with no barrier, on 15 sites a nm². It may react sooner. The adsorbate's atoms vibrate harmonically on a rigid slab, with imaginary modes and those under 50 cm⁻¹ raised to that, which understates the entropy of what is loosely bound.", "°C": [200, 300, 400], "rev-vdW-DF2_zero_point_change_on_adsorbing_eV": 0.16, "free_energy_of_adsorption_at_10_Pa_eV": {"rev-vdW-DF2": [-1.03, -0.79, -0.56], "r²SCAN+rVV10": [-0.97, -0.73, -0.49], "optB88-vdW": [-1.02, -0.78, -0.54], "RPBE": [-0.56, -0.32, -0.08]}, "log10_rate_constant_per_s": {"rev-vdW-DF2": [-6.7, -2.7, 0.1], "r²SCAN+rVV10": [-6.0, -2.1, 0.6], "optB88-vdW": [-6.6, -2.6, 0.2], "RPBE": [-1.6, 1.5, 3.6], "range": [5.1, 4.2, 3.5], "range_without_RPBE": [0.7, 0.6, 0.5]}}, "in_rev-vdW-DF2": {"bonded": "C to 1 Si", "bonds_to_the_slab_Å": {"C1–Si(s)": [1.92]}, "own_bonds_Å": {"C1–H2": 1.1, "C1–H3": 1.1, "C1–H4": 1.1}, "bader_charge_e": -0.62, "bader_charges_e": {"C1": -0.69, "H2": 0.03, "H3": 0.02, "H4": 0.02}, "work_function_eV": {"clean": 5.09, "with_it": 4.93}, "largest_move_of_a_slab_atom_Å": 0.21, "wavenumbers_cm-1": "105 162 194 501 714 734 1206 1384 1393 2919 3004 3006", "poses_and_their_eV_above_it_on_the_structures_mesh": [["C to 1 Si", 0.0], ["C to 1 Co and 1 Si; H to 1 Co", 0.03]], "structure_Å": "C1 0.00 0.00 1.91; H2 -0.85 -0.31 2.53; H3 0.25 1.04 2.16; H4 0.86 -0.64 2.15; Si(s) -0.53 -0.19 0.08"}, "run_times": ["a search for a fragment's poses with the learned potential PET-MAD (94 atoms): 204 s on 16 vCPUs (Intel Xeon).", "relaxations with a learned potential, and not DFT (94 atoms): 13 s on one shared H100.", "rev-vdW-DF2 relaxation of a slab, 3 runs (90 to 94 atoms): 25 to 75 s each on 16 vCPUs (AMD EPYC).", "rev-vdW-DF2 single point on a slab, with a search for lower electronic states, 4 runs (90 to 94 atoms): 28 to 1,679 s each on 16 vCPUs (AMD EPYC, Intel Xeon).", "r²SCAN+rVV10 single point on a slab, with a search for lower electronic states, 2 runs (90 to 94 atoms): 115 to 234 s each on 16 vCPUs (AMD EPYC, Intel Xeon).", "optB88-vdW single point on a slab, with a search for lower electronic states, 2 runs (90 to 94 atoms): 45 to 46 s each on 16 vCPUs (AMD EPYC, Intel Xeon).", "RPBE single point on a slab, with a search for lower electronic states, 2 runs (90 to 94 atoms): 31 to 50 s each on 16 vCPUs (AMD EPYC, Intel Xeon).", "rev-vdW-DF2 force constants of an adsorbate by finite differences in the DFT code (94 atoms): 539 s on 16 vCPUs (Intel Xeon)."]}